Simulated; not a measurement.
{"formula": "Rb2MnCl4", "space_group": "I4/mmm", "property": "surface energy and band edges", "of": {"face": "(1 1 0)", "termination": "half a plane of Cl, with Rb2MnCl2 at 1.77 Å beneath it as cut"}, "method": {"name": "r²SCAN+U+rVV10 (U = 1.7 eV on Mn) on a slab, with HSE06 for the band edges that are marked so", "program": "dft", "known_error": "Magnets with a gap are untested, and on ten faces of other crystals ionisation energies were on average 0.8 eV too low in r²SCAN and 0.4 eV off in HSE06, and up to 1.7 and 1.1 too low. No slab in those tests had a U."}, "notes": ["The slab was started in the crystal's magnetic order, and no other was tried at the face.", "The band edges are the crystal's own, and leave out the face's states in the gap.", "The moments are sizes, for each element's outermost atoms, however deep those lie. Each is within a sphere whose radius is about 0.4 of its atom's shortest bond, so a change in that bond at the face changes the value by that alone.", "The cut leaves half of one plane on each side, and a face that ends in a whole plane can have very different values.", "The cut breaks 14.0 Rb–Cl (3.39 to 3.56 Å) and 3.5 Mn–Cl (2.51 Å) bonds per nm², for the two new faces together.", "With a U, the d or f electrons at a face may have several states, and no other was sought.", "The slab is bare and stoichiometric. A learned potential (PET-OMat) chose its cut and starting positions, from which r²SCAN+U+rVV10 relaxed it, with its middle held. A reconstruction may have been missed.", "The remaining notes are on the crystal's structure and ground state.", "In our tests on five chlorides and bromides, the gap in r²SCAN with a U was up to 1.5 eV too narrow.", "r²SCAN+U+rVV10 can choose the wrong magnetic order, or give one to a crystal that really has none."], "caution": "The crystal's structure or ground state is in some doubt; see the notes after the results.", "structure": {"cell": {"a": 5.015, "c": 16.096}, "sites": [["Rb", "4e", 0, 0, 0.3582], ["Mn", "2a", 0, 0, 0], ["Cl", "4c", 0, 0.5, 0], ["Cl", "4e", 0, 0, 0.1576]], "relaxed_in": "r²SCAN+U+rVV10 (U = 1.7 eV on Mn)", "starting_structure": "a measured one from the Crystallography Open Database", "slab": {"atoms": 42, "thickness_A": 21.3, "surface_cell": {"a": 7.09, "b": 8.79, "gamma": 113.8}}}, "values": {"surface_energy_J_per_m2": 0.31, "ionisation_energy_eV": 6.81, "electron_affinity_eV": 2.16, "ionisation_energy_hse06_eV": 7.33, "electron_affinity_hse06_eV": 1.94, "gap_at_face_eV": 4.38, "filled_surface_states_above_valence_top_eV": 0.27, "tensile_surface_stress_averaged_over_directions_N_per_m": 0.2, "outer_atoms_move_out_from_slab_middle_A": {"Cl": -0.14}, "moment_within_spheres_of_topmost_atoms_μB": {"Mn": 4.36}, "their_moment_within_spheres_in_the_crystal_μB": {"Mn": 4.45}}, "ground_state": {"method": "r²SCAN+U+rVV10", "program": "dft", "energy_above_hull_meV_per_atom": 0, "magnetic_order": "antiferromagnetic"}, "notes_on_the_results": {"notes": ["The remaining notes are on the crystal's structure and ground state.", "Only estimates put some other structures of this formula higher, so one may still be lower. They rest on stored DFT results in the DFT code's r²SCAN+U, shifted by a fit to the scale of the DFT code's r²SCAN+U+rVV10. Only the shift depends on structures that a learned potential relaxed."]}, "run_times": {"this_property": ["The learned potential PET-OMat, first guess at the structure, which DFT may not use (14 atoms): 11 s on 4 vCPUs (AMD EPYC).", "The learned potential PET-OMat, screening and relaxations of candidate slabs, 4 runs: from 53 s (at most 96 atoms, 1 face) to 5.2 min (at most 96 atoms, 12 faces) on 16 vCPUs (AMD EPYC), summing to 11 min.", "r²SCAN+U+rVV10 relaxation in a fixed cell, 6 runs (spin-polarised, cell with vacuum): from 15 s (28 atoms, 9 k-points, 3 steps) to 70 s (70 atoms, 4 k-points, 4 steps) on 16 vCPUs (AMD EPYC), summing to 4.5 min.", "r²SCAN+U+rVV10 single point, 8 runs (spin-polarised, cell with vacuum): from 15 s (28 atoms, 9 k-points) to 71 s (70 atoms, 6 k-points) on 16 vCPUs (AMD EPYC), summing to 4.0 min.", "r²SCAN+U+rVV10 single point, 4 runs (spin-polarised): from 14 s (14 atoms, 3×3×3 k-mesh) to 45 s (28 atoms, 4 k-points, cell with vacuum) on 4 vCPUs (AMD EPYC), summing to 95 s.", "r²SCAN+U+rVV10 single point with band energies, 3 runs (spin-polarised, cell with vacuum): from 49 s (42 atoms, 9 k-points, bands at 16 k-points) to 3.2 min (70 atoms, 6 k-points, bands at 17 k-points) on 16 vCPUs (AMD EPYC), summing to 5.5 min.", "r²SCAN+U+rVV10 single point with band energies (14 atoms, 3×3×3 k-mesh, bands at 1 k-point, spin-polarised): 12 s on 4 vCPUs (AMD EPYC).", "HSE06 single point with band energies (14 atoms, 3×3×3 k-mesh, bands at 3 k-points, spin-polarised): 28 s on 16 vCPUs (AMD EPYC).", "HSE06 single point, 3 runs (4 k-points, spin-polarised, cell with vacuum): from 85 s (28 atoms) to 2.7 min (42 atoms) on 16 vCPUs (AMD EPYC), summing to 5.6 min.", "Together these used 8.3 vCPU-hours.", "These runs were for 3 cuts of its faces together."]}}